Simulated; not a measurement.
{"formula": "CeCr4Se8", "space_group": "R-3m", "property": "band gap", "method": {"name": "HSE06, without phonons or spin–orbit coupling", "program": "dft", "known_error": "In our tests HSE06 and r²SCAN disagreed on which magnets are half-metals, as on Co₂MnSi and Co₂FeSi, and we have no test of one spin's gap against measurement."}, "notes": ["HSE06 exaggerates a metal's splitting of the spins, and can make a half-metal of one that really has no such gap, or no moments.", "The calculation keeps the crystal's symmetry, so it could miss a gap that needs orbitals or charges to order, or atoms to pair.", "The remaining notes are on the crystal's structure and ground state.", "r²SCAN leaves the 4f electron of trivalent Ce at the Fermi level, which can make an insulator a metal. A partly filled 4f shell has several states in r²SCAN, and a calculation can end in one that is up to 0.1 eV per atom above the lowest.", "Without a U, r²SCAN can turn an insulating sulfide or selenide with moments into a metal, as r²SCAN did GaV₄S₈ in our tests, though most such metals had no gap in HSE06 either.", "r²SCAN can give a metal moments that are too large, or that the real one lacks, and can choose the wrong order."], "caution": "Some of these results are doubtful; see the notes after them.", "values": {"band_gap_eV": 0.0, "gap_of_one_spin_eV": 2.0}, "structure": {"cell": {"a": 7.391, "c": 19.445}, "sites": [["Ce", "3a", 0, 0, 0], ["Cr", "3b", 0, 0, 0.5], ["Cr", "9d", 0.5, 0, 0.5], ["Se", "6c", 0, 0, 0.2375], ["Se", "18h", 0.1635, 0.8365, 0.5711]], "relaxed_in": "r²SCAN", "starting_structure": "a calculated one from the Alexandria database"}, "ground_state": {"method": "r²SCAN", "program": "dft", "energy_above_hull_meV_per_atom": 44, "band_gap_eV": 0.0, "magnetic_order": "ferromagnetic"}, "notes_on_the_results": {"notes": ["It is a half-metal in HSE06: the minority spin has a gap of 2.00 eV, with the Fermi level about 0.1 eV above the gap's lower edge.", "HSE06's state is the lower of two that were found with the d or f orbitals filled differently, by 4 meV per atom.", "In r²SCAN it is a half-metal too."]}, "run_times": {"this_property": ["HSE06 single point with band energies (13 atoms, 4×4×4 k-mesh, bands at 5 k-points, spin-polarised): 15 min on 16 vCPUs (Intel Xeon).", "HSE06 single point with band energies (13 atoms, 4×4×4 k-mesh, bands at 5 k-points, spin-polarised): 4.2 min on 32 vCPUs (Intel Xeon).", "PBEsol+U single point, 8 runs (13 atoms, 2×2×2 k-mesh, spin-polarised): 20 s to 11 min each on 4 vCPUs (Intel Xeon), summing to 26 min.", "PBEsol+U search for the lowest filling of the orbitals (13 atoms, 2×2×2 k-mesh, spin-polarised, light settings): 4.0 min on 4 vCPUs (Intel Xeon).", "Together these used 8.2 vCPU-hours."]}}